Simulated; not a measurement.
{"formula": "TaRu6Ga5", "space_group": "Cmmm", "property": "plasma frequency and Fermi velocity", "method": {"name": "r²SCAN", "program": "The DFT code and BoltzTraP2 26.3.1", "known_error": "In our tests on 28 metals, its plasma frequencies missed the measured ones by 13% in the median and were mostly too high, most of all in the magnets Fe and FeSn, at 1.7 and 2.6 times the measured."}, "notes": ["BoltzTraP2 interpolated the bands from 10912 irreducible k-points. The sums over the Fermi surface are at 300 K, without spin–orbit coupling. The plasma frequency is Drude's, unscreened. All electrons are taken to have one mean free path λ, which isn't calculated. Correlations that make electrons heavier are left out."], "values": {"plasma_frequency_eV": 4.45, "rms_fermi_velocity_1e5_m_per_s": 3.9, "resistivity_times_mean_free_path_1e-16_ohm_m2": 11.7, "lowest_plasma_frequency_eV": 3.97, "highest_plasma_frequency_eV": 4.82, "resistivity_times_mean_free_path_along_best_axis_1e-16_ohm_m2": 10.6, "resistivity_times_mean_free_path_along_worst_axis_1e-16_ohm_m2": 14.0}, "structure": {"cell": {"a": 4.285, "b": 12.778, "c": 6.059}, "sites": [["Ta", "2a", 0, 0, 0], ["Ru", "4l", 0, 0.5, 0.2579], ["Ru", "8n", 0, 0.1701, 0.2517], ["Ga", "2d", 0, 0, 0.5], ["Ga", "4i", 0, 0.3364, 0], ["Ga", "4j", 0, 0.335, 0.5]], "relaxed_in": "r²SCAN", "starting_structure": "a calculated one from the Alexandria database"}, "ground_state": {"method": "r²SCAN", "program": "dft", "energy_above_hull_meV_per_atom": 0, "magnetic_order": "none"}, "notes_on_the_results": {"notes": ["The plasma frequency is 4.82 eV along a, 4.50 along c and 3.97 along b, with a root mean square of 4.45. On their own k-mesh, these sums have 0.69 states per eV and atom at the Fermi level.", "The resistivity times λ is 10.6 × 10⁻¹⁶ Ω m² along a, 10.9 along c and 14.0 along b, with a harmonic mean of 11.7."]}, "run_times": {"this_property": ["r²SCAN single point with band energies, 23 runs (12 atoms, 270 k-points): from 9 s (bands at 88 k-points) to 38 s (bands at 1,213 k-points) on 16 vCPUs (AMD EPYC), summing to 9.7 min.", "BoltzTraP2, band interpolation and Boltzmann transport, 4 runs (12 atoms, 7 bands): from 7 s (88 irreducible k-points) to 16 s (1,463 irreducible k-points) on 4 vCPUs (AMD EPYC), summing to 42 s.", "BoltzTraP2, band interpolation and Boltzmann transport, 2 runs (12 atoms, 7 bands): 94 s (4,048 irreducible k-points) and 6.8 min (10,912 irreducible k-points) on 32 vCPUs (AMD EPYC).", "Together these used 7.1 vCPU-hours."]}}